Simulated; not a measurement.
{"formula": "Rh(SO4)F", "space_group": "P-1", "property": "effective masses", "method": {"name": "r²SCAN without spin–orbit coupling or phonons, as the bare bands' conductivity masses, averaged over each edge's carriers at 300 K", "program": "The DFT code and BoltzTraP2 26.3.1"}, "notes": ["A carrier's mass is the harmonic mean over directions.", "The distance to the next band is the least at one k-point, among the states within 0.1 eV of the edge.", "Coordinates of k are in the reciprocal axes of the conventional cell.", "The remaining notes are on the crystal's structure and ground state.", "In our tests on compounds of Rh, Ir, Pd, Pt or Au with oxygen or a halogen, the gap in r²SCAN was typically 30 to 50% narrower than HSE06's, which may itself be too wide."], "caution": "Some of these results are doubtful; see the notes after them.", "structure": {"cell": {"a": 5.039, "b": 5.185, "c": 7.211, "alpha": 68.28, "beta": 69.28, "gamma": 84.33}, "sites": [["Rh", "1a", 0, 0, 0], ["Rh", "1f", 0.5, 0, 0.5], ["S", "2i", 0.0646, 0.3628, 0.2646], ["O", "2i", 0.164, 0.6575, 0.1651], ["O", "2i", 0.1729, 0.2364, 0.4436], ["O", "2i", 0.1791, 0.2238, 0.1077], ["O", "2i", 0.2506, 0.6486, 0.65], ["F", "2i", 0.3774, 0.0716, 0.7692]], "relaxed_in": "r²SCAN", "starting_structure": "a calculated one from the Open Quantum Materials Database"}, "values": {"electron_mass_mₑ": 2.8, "electron_masses_by_direction_mₑ": {"at 29° from the normal to the ab plane": 1.1, "at 36° from a": 7.0, "at 33° from the normal to the ac plane": 23}, "electron_density_of_states_mass_mₑ": 5.7, "effective_density_of_conduction_states_at_300_K_per_cm3": 3.4e+20, "conduction_bottom_at": "zone-boundary point k = (0.5, 0, 0.5)", "distance_to_the_next_conduction_band_eV": 0.17, "hole_mass_mₑ": 4.2, "hole_masses_by_direction_mₑ": {"at 35° from c": 3.0, "at 29° from the normal to the ac plane": 4.9, "at 2° from a": 5.9}, "hole_density_of_states_mass_mₑ": 6.5, "effective_density_of_valence_states_at_300_K_per_cm3": 4.1e+20, "valence_top_at": "zone-boundary point k = (0.5, 0.5, 0.5)", "distance_to_the_next_valence_band_eV": 0.05}, "ground_state": {"method": "r²SCAN", "program": "dft", "energy_above_hull_meV_per_atom": 0, "magnetic_order": "none"}, "notes_on_the_results": {"notes": ["The gap of these bands, 1.59 eV, is well under HSE06's with spin–orbit coupling, 3.22, but HSE06 can overstate the gaps of such compounds, so either may be the nearer."], "on_the_method": {"known_error": "We have no test on bands as narrow as its holes', whose masses depend strongly on the functional, and whose real carriers often hop as small polarons."}}, "run_times": {"this_property": ["r²SCAN single point with band energies, 5 runs (14 atoms, 72 k-points): from 6 s (bands at 263 k-points) to 14 s (bands at 320 k-points) on 16 vCPUs, summing to 50 s.", "r²SCAN single point with band energies (14 atoms, 72 k-points, bands at 1 k-point): 9 s on 4 vCPUs (AMD EPYC).", "BoltzTraP2, band interpolation and Boltzmann transport (14 atoms, 6 bands, 681 irreducible k-points): 12 s on 4 vCPUs (Intel Xeon).", "Together these used 15 vCPU-minutes."]}}